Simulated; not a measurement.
{"formula": "CaHI", "space_group": "P4/nmm", "property": "Bader charges", "method": {"name": "r²SCAN+rVV10, with Bader's analysis of the density", "program": "our DFT code", "known_error": "In our tests on over 100 crystals, our DFT code's and VASP's mean charges of an element differed by 0.01 e in the median, and by about 0.3 e at most, in perchlorates, where our DFT code's match a calculation with all the electrons."}, "notes": ["A Bader charge is not an oxidation state: in a salt it's usually smaller, and in an alloy it also counts how the atoms share the space.", "Our own script averages the atoms' charges, and gives any maximum of the density on a bond between two like atoms of a non-metal or metalloid to those atoms.", "The values leave out spin–orbit coupling.", "The remaining notes are on the crystal's structure and ground state.", "The gap in r²SCAN+rVV10 is typically 20 to 30% too narrow, by our tests.", "With spin–orbit coupling a gap in r²SCAN+rVV10 is usually too narrow, so it needn't be nearer the real one than the gap without."], "values": {"mean_charges_e": {"Ca": 1.51, "H": -0.75, "I": -0.76}, "mean_basin_volumes_Å3": {"Ca": 13.9, "H": 11.1, "I": 45.3}}, "structure": {"origin_choice": 2, "cell": {"a": 4.002, "c": 8.773}, "sites": [["Ca", "2c", 0.25, 0.25, 0.1382], ["H", "2a", 0.75, 0.25, 0], ["I", "2c", 0.25, 0.25, 0.6826]], "relaxed_in": "r²SCAN+rVV10", "starting_structure": "a measured one from the Crystallography Open Database"}, "ground_state": {"method": "r²SCAN+rVV10", "program": "our DFT code", "energy_above_hull_meV_per_atom": 0, "magnetic_order": "none"}, "notes_on_the_results": {"notes": ["The remaining notes are on the crystal's structure and ground state.", "Its volume ends 5% smaller than in the measured structure from which it began. The calculation leaves out thermal and zero-point expansion."]}, "run_times": {"this_property": ["Our DFT code, r²SCAN+rVV10 single point with Bader charges (6 atoms, 294 k-points): 6 s on 4 vCPUs (AMD EPYC)."]}}